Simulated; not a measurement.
{"formula": "Cu5Sn", "space_group": "C2/m", "property": "orbital make-up of the electronic states", "method": {"name": "r²SCAN, with Löwdin's projections of the states", "program": "our DFT code", "known_error": "In our tests on 61 crystals, our DFT code and VASP agreed within 0.05 eV on a centre and 1 point on a share nine times in ten, but another choice of orbitals often changes a share by 10 to 60% of itself, and typically moves a centre by 0.1 eV, or by 0.3 for an early metal's d and 0.7 for a metal's p."}, "notes": ["Our DFT code projects the states on free atoms' orbitals, made orthogonal by Löwdin's method, and our own script averages over energy, so counts and shares are approximate.", "A shell's centre is the mean energy of the middle 80% of its filled states, over all its element's atoms, and its marks are the means around their 10% and 90% points. Its count includes its share of the bonds, so a formally empty shell has one too.", "Energies are from the Fermi level, and states are counted down to −12 eV, or −17 for Sn 5s and Sn 5p. A shell may have gaps between its marks, so its centre is a mean and needn't be a level. Weight in a distant band can pull a mark far out, and the centre too.", "Densities of states are of both spins, and are converged to about 5%, except beside narrow peaks and in dips. Those at the Fermi level are averaged over about 0.1 eV, so beside a steep edge they take in its tail.", "These states are calculated without spin–orbit coupling, which would split Sn 5p.", "The remaining notes are on the crystal's structure and ground state.", "r²SCAN puts grey tin, the reference for Sn, about 0.1 eV per atom too far below white tin, the metal (against the real difference in Mehl et al., arXiv:2010.07168). So a metal's formation energy can be about 0.1 eV too high for each Sn atom, as our fit to measured intermetallics also finds, with a wide scatter. That changes its energy above the hull only where elemental Sn is a competing phase."], "caution": "Some of these results are doubtful; see the notes after them.", "structure": {"cell": {"a": 8.306, "b": 3.738, "c": 5.345, "beta": 108.03}, "sites": [["Cu", "2a", 0, 0, 0], ["Cu", "4i", 0.3285, 0, 0.1515], ["Cu", "4i", 0.3341, 0, 0.6857], ["Sn", "2c", 0, 0, 0.5]], "relaxed_in": "r²SCAN", "starting_structure": "a calculated one from the Alexandria database"}, "values": {"filled_shells": {"Cu 3d": {"electrons_per_atom": 9.8, "centre_eV": -3.23, "lower_mark_eV": -4.6, "upper_mark_eV": -2.1}, "Sn 5s": {"electrons_per_atom": 1.5, "centre_eV": -8.27, "lower_mark_eV": -10.7, "upper_mark_eV": -1.7}, "Sn 5p": {"electrons_per_atom": 3.4, "centre_eV": -4.22, "lower_mark_eV": -7.2, "upper_mark_eV": -0.7}}, "states_at_the_fermi_level_per_eV_per_atom": 0.28, "mean_states_per_eV_per_atom_in_ranges_from_the_fermi_level": {"−1.5 to 0 eV": 0.36, "−0.3 to 0 eV": 0.3, "0 to 0.3 eV": 0.27, "0 to 1.5 eV": 0.24}, "shares_at_the_fermi_level_percent": {"Sn 5p": 29, "Cu 3d": 27, "Sn 5s": 4, "the rest": 40}, "states_at_the_fermi_level_per_eV_per_atom_of_its_element": {"Cu 3d": 0.094, "Sn 5s": 0.068, "Sn 5p": 0.49}}, "ground_state": {"method": "r²SCAN", "program": "our DFT code", "energy_above_hull_meV_per_atom": 48, "magnetic_order": "none"}, "notes_on_the_results": {"notes": ["Within 1.5 eV of the Fermi level the density of states, per eV and atom and averaged over about 0.1 eV, is highest (0.45) at −1.25 eV. Within 1.5 eV of the Fermi level it is lowest (0.23) at +0.90 eV.", "The rest of the states lies in shells that aren't named, such as most elements' outer s, or in no orbital, as between the atoms. At the Fermi level it is so large that the named shells are a poor description. Most metals' empty p shells aren't projected on, so their neighbours' counts and shares take in part of that weight.", "The remaining notes are on the crystal's structure and ground state.", "Another structure of this formula, one from our own calculations in space group P-62m, lies 6 meV per atom below the crystal."]}, "run_times": {"this_property": ["Our DFT code, r²SCAN single point with density of states (6 atoms, 847 k-points, 4,693-point k-mesh for the density of states): 34 s on 16 vCPUs (AMD EPYC)."]}}